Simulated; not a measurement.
{"film": "amorphous Ga₂O₃", "defect": "an oxygen vacancy", "series": "Oxygen vacancies in amorphous Ga₂O₃, from site to site", "method": "Plane-wave PAW DFT in our DFT code, at the one k-point (¼, ¼, ¼) and at the film's own fixed lattice. r²SCAN found the structures, with the middle of a smooth cutoff at 330 eV in the searches and then at 540 eV. HSE06, DD-PBE0 and HISS are single points at those structures, at 510 eV. DD-PBE0 has 1/ε∞ = 0.307 of exact exchange, by the film's calculated ε∞, and HISS is a double range-separated hybrid. An even number of electrons was relaxed without spin, and then tested for a lower magnetic state in r²SCAN, but in the hybrids only at saddles with a narrow gap. \"HSE06, relaxed\" is no single point, but has each structure converged again in HSE06. At each charge DFT relaxed starting structures about the site, and for a full shell that stayed there a learned potential proposed more. The lowest form at the site was taken, which needn't be the lowest in the cell. Where hops were searched, it then settled, step by step, into any lower minimum that it reaches with its electrons kept, either over less than 0.2 eV or, if that minimum is no hop away, by a way no higher than its lowest hop. Values are for the settled form unless they say otherwise. A vacancy lies at that O site of the perfect film which is left over when all O are matched to those by the least movement, so it can move while trapped electrons stay on some of the same metals. An ionised one often settles at another site, and its main level then includes that move. Annealing, which wasn't done, would let an ionised one find lower sites and the glass close up further about it, and so raise its levels. A formation energy has the Fermi level at the conduction edge, counts O from ½O₂ and H from ½H₂ at rest, and has Kumagai and Oba's correction for a charge's images. A level (q/q′) is the Fermi level at which those charges tie. Levels are counted from the same method's conduction edge in the perfect cell, with its atoms at rest, so a negative one is in the gap and a positive one in the band. That edge is at Γ, from a 2×2×2 mesh. Electrons that spread over more than a quarter of the atoms are the band's, and give no value. Atoms' shares and charges, lengths and harmonic wavenumbers are r²SCAN's. A free energy adds the ideal gas and three modes for each atom that comes or goes, and no other change in the film's vibrations or edges. To see whether the glass itself had relaxed, each full shell's form was undone, with any missing O put back in the best of up to 25 holes. A form one hop away wasn't, and may include such a gain. It's the end of one of the lowest few hops, and others may end lower. In, Ga and Zn count as bonded to O within 2.65, 2.35 and 2.5 Å, and to H within 2.45, 2.2 and 2.25. A bond to O is broken or made if it passes that by 0.15 Å on both sides. Coordinates are in Å from the O, the vacant site, the H or the middle of two H.", "film's_making": "The film is modelled by 8 cubic, periodic and stoichiometric cells of 180 atoms, with no surface and no hydrogen of their own. A learned potential cooled each from a melt, at 10 K/ps from 1,900 to 700 K, at no pressure. r²SCAN relaxed the cells to zero pressure, though a cube keeps a shear stress of about 1 GPa, and aged them: it put a vacancy (neutral, and +2) or a proton at each O, or a hydride beside each metal atom, relaxed, undid that and relaxed again, and kept any form that was over 0.04 eV lower with no O–O or metal–metal bond. A wider search can still find lower ones. A sputtered or ALD film isn't made so, and its structure may differ.", "known_errors": "At 34 sites r²SCAN's search was repeated with twice the effort and another seed. Of their 60 forms, 49 kept their energy within 0.05 eV. Seven came out lower, by up to 0.4 eV (about 30% of r²SCAN's gap), and four higher, by up to 0.75. Forms in five compositions were relaxed again in cells eight times as large, in r²SCAN at the lower cutoff and with no new search. Some bare vacancies then gave their electrons to the band, and fell by 0.4 to 1.5 eV (30% of r²SCAN's gap or more), so the small cell can hold forms that a film wouldn't. They were all three neutral ones whose filled level lay within 0.3 eV of the conduction edge, three of 13 from there to 0.7, and seven of nine at +1 within 0.6, but none of 13 deeper forms. With electrons kept at the defect, 39 levels moved by 0.05 eV (root mean square; 4% of that gap), and 81 formation energies by 0.06, but 20 others, in which more than five atoms move over 0.5 Å, by 0.18 (15%). At the same structures, 16 r²SCAN levels differed in VASP by 0.04 eV, and 40 formation energies by 0.07 (root mean squares; 3 and 5% of the gap). From each method's conduction edge, 29 levels lay on average 0.57 eV higher in r²SCAN than in the RPA with G₀W₀'s edge, and 0.40 higher in HSE06 (19 and 14% of G₀W₀'s gap). DD-PBE0's and HISS's differed from the RPA's by 2 and 5% of it (root mean squares), though their gaps are 17% wider. Where the ionised vacancy barely stays at its site, how far it settles depends on the search. ", "lab_check": "We found no measured thermodynamic level or formation energy of this defect in an amorphous film, so those and their trends with composition are unchecked. In crystalline ZnO, each method makes the vacancy deep, with no stable +1 charge, as is observed. Its filled level's depth there was 32% (1.0 eV) less than its absorption peak's energy in HSE06, which misses our bar of 0.8 eV, and 9 to 11% less in DD-PBE0 and HISS. With no bar set, 53 neutral vacancies' filled levels in amorphous InGaZnO₄ were compared with the mean optical depths of states in two sorts of transistor, which were put down to vacancies only by comparison with DFT. On average HSE06's were 17 and 31% too shallow, DD-PBE0's 36 and 13% too deep, and HISS's within 15%. HSE06's gap of amorphous InGaZnO₄ is 21% under measured ones, and DD-PBE0's and HISS's are 8 to 9% over.", "cell": {"atoms": "Ga72 O108", "side_Å": 12.74, "film's_density_g/cm³": 5.26}, "site": "cell 3, site 165 (Ga3), an O that was chosen at random, apart from its cell's others", "that_O_in_the_perfect_film": {"its_metals_(and_how_many_O_each_has)": "Ga at 1.81 Å (5 O), Ga at 1.82 Å (5 O), Ga at 1.88 Å (5 O)", "Bader_charge_e": -1.32, "electron's_potential_energy_over_the_mean_at_O_eV": 0.3, "atoms_within_3.5_Å_xyz": "O 0.00 0.00 0.00; Ga -1.41 -0.73 -0.87; Ga -0.20 0.83 1.60; Ga 1.75 0.44 -0.54; O 1.93 1.10 1.20; O -0.79 -0.07 -2.61; O -2.01 0.08 1.93; O -0.54 -2.63 -0.80; O 1.29 1.94 -1.62; O 2.04 -1.14 -1.62; O -2.70 0.82 -0.63; O -1.15 2.45 1.45; O -0.56 -2.33 2.08; Ga -0.02 1.58 -2.83; O 0.42 0.24 3.21; O -2.96 -1.70 -0.33"}, "cell's_gap_eV": {"r²SCAN": 2.41, "HSE06": 3.58, "DD-PBE0": 4.88, "HISS": 4.64, "HSE06, relaxed": 3.61}, "calculated_static_permittivity_in_the_correction": 11.1, "charges": [{"charge": "+2", "starting_structures": "29", "film's_change": {"furthest_move": "O by 1.15 Å", "move_over_0.5_Å": "12 O and 6 Ga", "bonds_broken": "4 Ga–O", "bonds_made": "4 Ga–O"}, "atoms_within_3.5_Å_xyz": "O 1.36 0.38 0.91; Ga -0.17 0.98 1.74; Ga -1.70 -0.81 -0.97; O -0.51 -2.21 -0.38; O -0.50 -0.05 -2.32; O -1.87 0.12 1.80; Ga 2.64 0.40 -0.36; O 1.61 1.90 -1.39; O -2.70 0.76 -0.69; O -1.11 2.46 1.14; O 2.30 -0.98 -1.59; Ga 1.07 -2.42 -1.36; Ga 0.30 1.59 -2.58; O 0.49 0.12 3.23; Ga 2.42 -0.43 2.29", "formation_energy_eV": {"r²SCAN": 4.45, "HSE06": 4.64, "DD-PBE0": 5.7, "HISS": 5.51, "HSE06, relaxed": 4.71}, "of_which_the_images'_correction_in_r²SCAN_eV": 0.46, "a_lower_form_one_hop_away": {"hop": "the vacancy moves", "barrier_in_r²SCAN_eV": 0.47, "formation_energy_eV": {"r²SCAN": 3.73, "HSE06": 3.97, "DD-PBE0": 5.04, "HISS": 4.87}}}, {"charge": "+1", "starting_structures": "5, of which 1 gave electrons to the conduction band", "trapped_electrons": {"of_the_highest_filled_level": "Ga with 4 O has 25% (and gains 0.41 e), Ga with 4 O has 17% (and gains 0.26 e)", "closest_of_those_metals": "Ga–Ga at 2.72 Å, against 3.16 in the perfect film"}, "film's_change": {"furthest_move": "O by 0.93 Å", "move_over_0.5_Å": "5 O and 3 Ga", "bonds_broken": "3 Ga–O", "bonds_made": "2 Ga–O"}, "trapped_electrons'_Kohn–Sham_level_eV": {"r²SCAN": -1.03, "HSE06": -1.68, "DD-PBE0": -2.82, "HISS": -2.35, "HSE06, relaxed": -1.7}, "formation_energy_eV": {"r²SCAN": 4.7, "HSE06": 4.73, "DD-PBE0": 5.29, "HISS": 5.28, "HSE06, relaxed": 4.76}, "of_which_the_images'_correction_in_r²SCAN_eV": 0.12}, {"charge": "0", "starting_structures": "29, of which 6 gave electrons to the conduction band", "trapped_electrons": {"of_the_highest_filled_level": "Ga with 4 O has 24% (and gains 0.74 e), Ga with 4 O has 17% (and gains 0.47 e)", "closest_of_those_metals": "Ga–Ga at 2.45 Å, against 3.16 in the perfect film"}, "film's_change": {"furthest_move": "Ga by 0.67 Å", "move_over_0.5_Å": "1 Ga", "bonds_broken": "1 Ga–O", "bonds_made": "1 Ga–O"}, "atoms_within_3.5_Å_xyz": "Ga -1.17 -0.63 -0.57; Ga -0.28 0.60 1.35; O 1.73 0.81 1.10; Ga 2.15 0.52 -0.61; O -0.74 -0.08 -2.47; O -0.56 -2.67 -0.68; O 1.39 1.97 -1.59; O 2.20 -0.99 -1.60; O -2.14 0.10 1.97; O -1.10 2.40 1.32; O -2.77 0.96 -0.55; O 0.29 0.17 3.10; Ga 0.10 1.53 -2.80; O -0.73 -2.30 2.17; O -2.89 -1.60 -0.31", "trapped_electrons'_Kohn–Sham_level_eV": {"r²SCAN": -1.25, "HSE06": -1.97, "DD-PBE0": -3.11, "HISS": -2.64, "HSE06, relaxed": -1.93}, "formation_energy_eV": {"r²SCAN": 4.02, "HSE06": 3.79, "DD-PBE0": 3.85, "HISS": 4.02, "HSE06, relaxed": 3.77}, "a_lower_form_one_hop_away": {"hop": "the vacancy moves", "barrier_in_r²SCAN_eV": 2.09, "formation_energy_eV": {"r²SCAN": 3.31, "HSE06": 3.1, "DD-PBE0": 3.17, "HISS": 3.36, "HSE06, relaxed": 3.11}}}], "level_(+2/0)_from_the_conduction_edge_eV": {"r²SCAN": -0.21, "HSE06": -0.43, "DD-PBE0": -0.93, "HISS": -0.74, "HSE06, relaxed": -0.47}, "that_level_with_the_lower_forms_one_hop_away_eV": {"r²SCAN": -0.21, "HSE06": -0.43, "DD-PBE0": -0.93, "HISS": -0.75}, "stable_charge_at_the_conduction_edge,_before_any_hop": {"r²SCAN": "0", "HSE06": "0", "DD-PBE0": "0", "HISS": "0", "HSE06, relaxed": "0"}, "those_methods_agree_on_it": true, "levels_with_every_charge_at_the_chosen_site_eV": {"(+2/+1)": {"r²SCAN": 0.25, "HSE06": 0.09, "DD-PBE0": -0.41, "HISS": -0.23, "HSE06, relaxed": 0.05}, "(+1/0)": {"r²SCAN": -0.68, "HSE06": -0.94, "DD-PBE0": -1.44, "HISS": -1.26, "HSE06, relaxed": -0.99}}, "correlation_energy_U_there,_the_second_electron's_level_less_the_first's_eV": {"r²SCAN": -0.93, "HSE06": -1.03, "DD-PBE0": -1.03, "HISS": -1.03, "HSE06, relaxed": -1.04}, "note_on_the_runs": "A run of rough relaxations has up to four, with the time of all and the steps of the longest.", "run_times": ["rough r²SCAN relaxations of a search, in our DFT code, 28 runs (179 to 180 atoms): 42 to 680 s each on 8 vCPUs (AMD EPYC).", "relaxations with a learned potential, and not DFT, 2 runs (179 atoms): 6 to 7 s each on one shared H100.", "r²SCAN relaxation and single point, in our DFT code, 4 runs (179 to 180 atoms): 211 to 500 s each on 8 vCPUs (AMD EPYC).", "single points in HSE06, DD-PBE0, HISS, with the search for lower states, in our DFT code, 4 runs (179 to 180 atoms): 44 to 122 s each on one H200.", "HSE06 relaxation and single point, in our DFT code, 4 runs (179 to 180 atoms): 19 to 59 s each on one H200.", "rough r²SCAN relaxations of a search, in our DFT code, 2 runs (179 atoms): 189 to 203 s each on 4 vCPUs (AMD EPYC).", "the molecule O₂ in each method, in our DFT code (2 atoms): 46 s on one H200.", "r²SCAN force constants by finite differences, in our DFT code (180 atoms): 308 s on 8 vCPUs (AMD EPYC).", "single points in r²SCAN, HSE06, DD-PBE0, HISS, with the search for lower states, in our DFT code (180 atoms): 117 s on one H200.", "single points in HSE06, with the search for lower states, in our DFT code (180 atoms): 40 s on one H200."]}